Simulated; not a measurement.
{"formula": "Nb5VMo6", "space_group": "Immm", "property": "optical response and colour of a metal", "method": {"name": "r²SCAN", "program": "dft", "known_error": "In our tests on 21 metals, its reflectance near 633 nm missed the measured one by 4 percentage points in the median, but by 19 to 28 in copper, TiN and AuAl₂, and in an earlier test by 38 in VN."}, "notes": ["The spectrum is that of independent particles, without local fields or spin–orbit coupling. The free electrons' damping isn't calculated, but taken as 0.1 eV. The transitions between bands are smeared by 0.1 eV, and their lifetimes, which would smooth peaks and dips, are left out.", "A reflectance is a flat surface's at normal incidence, and the colour is that of its mirror reflection in daylight. They and ε are means over polarisations. The film is free-standing and has that mean ε, and the sunlight is AM1.5G. The sphere is far smaller than the wavelength, and a value for a range is a mean over photon energy.", "The lowest plasmon is taken as the first energy at which ε₁ rises through zero with an ε₂ under 2, or under 5 if that zero is sharp. The strongest peak of energy loss can lie far higher. Over 8 eV ε₁ often grazes zero, so the plasmon can be many eV wide, and another zero could have counted. Its energy hasn't been tested against measurement."], "values": {"unscreened_plasma_energy_of_free_electrons_eV": 7.64, "least_unscreened_plasma_energy_over_polarisations_eV": 7.21, "polarisation_of_plasmon_and_onset": "along b", "lowest_plasmon_eV": 11.1, "interband_onset_eV": null, "reflectance_percent": {"450 nm": 58, "550 nm": 57, "633 nm": 57, "650 nm": 58}, "permittivity_at_633_nm": {"ε1": -2.3, "ε2": 22}, "interband_ε2": {"0.5 eV": 63, "0.75 eV": 38, "1 eV": 30, "1.25 eV": 30, "1.5 eV": 28, "2 eV": 22, "3 eV": 20, "5 eV": 19}, "plasmonic_quality_−ε1/ε2_at_633_nm": 0.1, "colour_CIELAB": {"L*": 80, "a*": -1, "b*": -1, "C*": 1}, "sunlight_absorbed_by_an_opaque_piece_percent": 32, "daylight_through_a_10_nm_film_percent": 18, "width_of_hyperbolic_range_eV": 0.0, "absorption_of_a_small_sphere_in_water_um2_per_um3": {"400 to 700 nm": 11, "700 to 1350 nm": 3.8}, "mean_interband_ε2_from_800_to_2500_nm": 35}, "structure": {"cell": {"a": 4.518, "b": 6.389, "c": 13.548}, "sites": [["Nb", "2a", 0, 0, 0], ["Nb", "4i", 0, 0, 0.3352], ["Nb", "4j", 0.5, 0, 0.1666], ["V", "2d", 0.5, 0, 0.5], ["Mo", "4h", 0, 0.2455, 0.5], ["Mo", "8l", 0, 0.2523, 0.1647]], "relaxed_in": "r²SCAN", "starting_structure": "a calculated one from the Alexandria database"}, "ground_state": {"method": "r²SCAN", "program": "dft", "energy_above_hull_meV_per_atom": 19, "magnetic_order": "none"}, "notes_on_the_results": {"notes": ["The free electrons' plasma energy is 7.64 eV (7.2 along a, 8.1 along b and 7.6 along c). The plasmon is given for light polarised along b, where the crystal conducts best. That polarisation's ε₁ first rises through zero at 2.09 eV, but with an ε₂ of 23 that is too damped to count as a plasmon. The lowest zero that is sharp, or has little loss, is the plasmon at 11.10 eV.", "Up to 8 eV, the mean ε₂ of the transitions between bands has local peaks of 26 at 2.4 eV and 24 at 4.1 eV. For light polarised along b, the ε₂ of the transitions between bands is already over 1 at 0.3 eV, the lowest energy that is looked at, so no onset is given. A clear window, in which it stays under 1 just above the plasmon, is looked for only where the plasmon lies under 5 eV.", "The absorption of a small sphere of it in water has no strong, clear peak between 0.5 and 5 eV, but rises to 24 μm² per μm³ by 5 eV. The sphere's plasmon needs ε₁ near −3.5 and a small ε₂."]}, "run_times": {"this_property": ["r²SCAN single point with independent-particle optics (12 atoms, 320 k-points, 160-point k-mesh for the optics, 203 bands, k·p interpolation between the k-points): 4.5 min on 4 vCPUs (AMD EPYC)."]}}